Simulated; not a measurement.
{"formula": "NbMnRuIr", "space_group": "F-43m", "property": "plasma frequency and Fermi velocity", "method": {"name": "r²SCAN", "program": "The DFT code and BoltzTraP2 26.3.1", "known_error": "In our tests on 28 metals, its plasma frequencies missed the measured ones by 13% in the median and were mostly too high, most of all in the magnets Fe and FeSn, at 1.7 and 2.6 times the measured."}, "notes": ["BoltzTraP2 interpolated the bands from 120 irreducible k-points. The sums over the Fermi surface are at 300 K, without spin–orbit coupling. The plasma frequency is Drude's, unscreened. All electrons are taken to have one mean free path λ, which isn't calculated. Correlations that make electrons heavier are left out.", "These are the figures of the magnetic order that is given, and can change much with that order.", "The remaining notes are on the crystal's structure and ground state.", "r²SCAN can give a metal moments that are too large, or that the real one lacks, and can choose the wrong order."], "values": {"plasma_frequency_eV": 3.19, "rms_fermi_velocity_1e5_m_per_s": 6.3, "resistivity_times_mean_free_path_1e-16_ohm_m2": 32.1, "spin_polarisation_of_current_percent": -7}, "structure": {"cell": {"a": 6.221}, "sites": [["Nb", "4a", 0, 0, 0], ["Mn", "4b", 0.5, 0.5, 0.5], ["Ru", "4c", 0.25, 0.25, 0.25], ["Ir", "4d", 0.75, 0.75, 0.75]], "relaxed_in": "r²SCAN", "starting_structure": "a calculated one from the Alexandria database"}, "ground_state": {"method": "r²SCAN", "program": "dft", "energy_above_hull_meV_per_atom": 0, "magnetic_order": "ferromagnetic"}, "notes_on_the_results": {"notes": ["The mean plasma frequency is 2.17 eV for the majority spin and 2.34 eV for the minority spin, which add in squares. In these sums the two spins have 0.05 and 0.09 states per eV and atom, with root-mean-square velocities of 7.05 and 5.81 × 10⁵ m/s. With one relaxation time, the current's spin polarisation is 7%, in favour of the minority spin."]}, "run_times": {"this_property": ["r²SCAN single point with band energies, 3 runs (4 atoms, 15×15×15 k-mesh, spin-polarised): from 21 s (bands at 120 k-points) to 35 s (bands at 320 k-points) on 4 vCPUs (AMD EPYC), summing to 79 s.", "BoltzTraP2, band interpolation and Boltzmann transport, 2 runs (4 atoms, 6 bands): 16 s (56 irreducible k-points) and 16 s (120 irreducible k-points) on 4 vCPUs (AMD EPYC).", "Together these used 7.4 vCPU-minutes."]}}